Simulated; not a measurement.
{"formula": "RbK4Np3O12", "space_group": "Im-3m", "property": "band gap", "method": {"name": "HSE06, without phonons or spin–orbit coupling", "program": "dft", "known_error": "We have no test on such magnets, and in our tests on four magnetic dioxides of actinides HSE06 missed the measured gap by 0.3 eV on average."}, "notes": ["Spin–orbit coupling, which is left out, splits a partly filled f shell, and may change this gap markedly.", "The remaining notes are on the crystal's structure and ground state.", "A partly filled 5f shell has several states in r²SCAN, and a calculation can end in one that is up to 0.1 eV per atom above the lowest, with another gap and another ranking of the magnetic orders.", "The ground state's moments on neptunium are the spins alone, without the orbital moments that spin–orbit coupling brings. The real moments on neptunium, and their order, may be quite different, or they may vanish.", "r²SCAN puts the filled 5f levels of neptunium too high and the empty ones too low, so the real gap may be much wider than r²SCAN's, as it was by 1.5 to 2 eV in our tests of three dioxides.", "r²SCAN can choose the wrong magnetic order, or give one to a crystal that really has none."], "caution": "The crystal's structure or ground state is in some doubt; see the notes after the results.", "values": {"band_gap_eV": 2.85, "gap_type": "indirect, but nearly direct", "valence_top_at": "N", "conduction_bottom_at": "H", "least_direct_gap_eV": 2.87, "least_direct_gap_at": "N", "band_gap_with_spin_orbit_eV": null}, "structure": {"cell": {"a": 8.771}, "sites": [["Rb", "2a", 0, 0, 0], ["K", "8c", 0.25, 0.25, 0.25], ["Np", "6b", 0, 0.5, 0.5], ["O", "12d", 0.25, 0, 0.5], ["O", "12e", 0.291, 0, 0]], "relaxed_in": "r²SCAN", "starting_structure": "a calculated one from the Alexandria database"}, "ground_state": {"method": "r²SCAN", "program": "dft", "energy_above_hull_meV_per_atom": 36, "band_gap_eV": 0.55, "band_gap_with_spin_orbit_eV": 0.39, "magnetic_order": "antiferromagnetic"}, "notes_on_the_results": {"notes": ["HSE06 with spin–orbit coupling isn't set up here for magnets. The change that the coupling makes in r²SCAN would leave a gap of 2.69 eV, but what it does to this partly filled shell there needn't hold in HSE06.", "The remaining notes are on the crystal's structure and ground state.", "A distortion to a lower symmetry shifts atoms by up to 0.07 Å, which is averaged out in the structure that is given."]}, "run_times": {"this_property": ["HSE06 single point with band energies, 2 runs (20 atoms, 3×3×3 k-mesh, bands at 5 k-points, spin-polarised): 3.2 min each on 16 vCPUs (AMD EPYC).", "PBEsol+U single point, 2 runs (20 atoms, 2×2×2 k-mesh, spin-polarised): 13 to 19 s each on 4 vCPUs (AMD EPYC).", "PBEsol+U search for the lowest filling of the orbitals (20 atoms, 2×2×2 k-mesh, spin-polarised, light settings): 52 s on 4 vCPUs (AMD EPYC).", "Together these used 1.8 vCPU-hours."]}}